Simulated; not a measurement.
{"material": "amorphous Si₀.₆Ge₀.₄O₂ on monolayer MoSe₂", "family": "amorphous insulators on monolayer channels", "design": {"channel": "MoSe2", "host": "Si", "guest": "Ge", "share": 0.4, "nitrogen": 0}, "what": "one periodic stack of amorphous Si₀.₆Ge₀.₄O₂ and monolayer MoSe₂, with two interfaces", "formula": "Mo12Ge18H8O94Se24Si27", "method": "A stack is periodic, with one perfect trigonal prismatic sheet of 12 formula units between the two faces of a film of the insulator. The film was melted and quenched alone by the learned potential PET-MAD, with every mass set to 25 u, and four hydrogens on each face, which extra anions balance (two H₂O in an oxide). Restraints kept it within 21 Å, the anions apart, and each hydrogen on an anion near its face. That potential, with D3's dispersion, laid the sheet on the film and set the stack's height. Then r²SCAN+rVV10 relaxed its atoms for up to about eight steps at Γ, and r²SCAN at one other k-point lined up the sheet and the film's middle by the potentials at their atoms. The insulator's edges are medians over 6 cells of the glass alone, which PET-MAD quenched and r²SCAN relaxed. They are from PBE0 with 1/ε∞ of exact exchange, in one snapshot of PET-MAD's zero-point and 300 K vibrations. The sheet is cut from the 2H crystal, as r²SCAN+rVV10 relaxes that. Its edges are the free sheet's in HSE06, each moved as spin–orbit coupling moves r²SCAN's. The code is our DFT code, but for the crystal, the spin–orbit shifts and the glass's ε∞, which are VASP's.", "check_against_measurements": {"summary": "This method failed its check, against 20 barriers for holes by photoemission on MoS₂ and WS₂ of one or more layers. A change of insulator was 1.31 eV off (root mean square), where 0.5 was allowed and predicting no change gives 1.28. The values were 1.0 eV off, and the worst, one each of TiO₂ and ZnO, 2.5 eV. Three changes of channel on silica were 0.95 eV off, against 0.57. Six conduction edges by internal photoemission were from 0.4 eV too low to 1.4 eV too high. These figures are from before hydrogen was tethered to the anions in the melt. The channel's gap, which the barrier for electrons subtracts, is unchecked, as are the density, the permittivity and the bonds.", "properties": {}}, "caveats": ["The barriers rest on the dipoles of the film's faces, which the potential and the assumed amount of hydrogen set, and the standard errors leave that out. The potential feels no long-range field, and nothing keeps a film unpolarised. So a stack's barriers are for the film's middle, between faces whose own can differ by 2 eV. An insulator that is grown on a sheet may meet it quite differently, and its screening of the sheet's gap isn't included.", "A stack has a gap if r²SCAN gives it over 0.3 eV at its one k-point. The others are averaged in, and the mean is unsound if they are the majority.", "By our own rule, a cell is partly crystallised if its cations' strongest Bragg peak is over half a perfect crystal's. Glassy ones have 0.15 to 0.4 of it, and some lie between.", "The hybrid's gaps of these glasses can miss those of real films by about 2 eV either way. Silica's is 9.9 eV against a measured 8.9 (Afanas'ev and Stesmans, 2000).", "The quick quench leaves defects in some films, such as molecules of water, or silicon with under four anions."], "this_stack": {"electron_barrier_ev": 3.012, "hole_barrier_ev": 3.731, "r2scan_gap_at_one_k_point_ev": 1.355}, "mean_of_all_stacks": {"electron_barrier_ev": 1.932, "hole_barrier_ev": 4.81, "percent_with_a_gap": 68.75}, "partly_crystallised": false, "strongest_bragg_peak_of_the_cations": 0.167, "closest_pair_across_without_hydrogen": {"atoms": "Se–O", "angstrom": 1.79}, "hydrogens_on_no_anion": 0, "oxygens_with_two_or_more_hydrogens": 0, "silicons_with_under_four_anions": 0, "quench_ps": 14.4, "structure_from_learned_potential": {"lattice_angstrom": [[11.46, 0.0, 0.0], [-5.73, 9.924, 0.0], [0.0, 0.0, 27.065]], "sites_fractional": [["Mo", 0.1687, 0.6541, 0.0768], ["Se", 0.8365, 0.3205, 0.0145], ["Se", 0.8319, 0.3179, 0.136], ["Mo", 0.3343, 0.9866, 0.0757], ["Se", 0.0023, 0.6529, 0.0148], ["Se", 0.0004, 0.6536, 0.1374], ["Mo", 0.1678, 0.1528, 0.0767], ["Se", 0.8346, 0.8197, 0.0145], ["Se", 0.8371, 0.8198, 0.1359], ["Mo", 0.3351, 0.4862, 0.0774], ["Se", 0.0018, 0.153, 0.0158], ["Se", 0.0001, 0.1517, 0.1379], ["Mo", 0.5001, 0.8193, 0.0757], ["Se", 0.1696, 0.4878, 0.0172], ["Se", 0.1672, 0.4865, 0.1387], ["Mo", 0.5011, 0.3198, 0.0758], ["Se", 0.1685, 0.9883, 0.0145], ["Se", 0.1689, 0.9858, 0.1372], ["Mo", 0.6682, 0.6528, 0.076], ["Se", 0.3336, 0.3202, 0.0156], ["Se", 0.335, 0.3188, 0.1379], ["Mo", 0.8352, 0.9863, 0.0759], ["Se", 0.5001, 0.6516, 0.0152], ["Se", 0.5026, 0.6548, 0.1375], ["Mo", 0.6668, 0.1534, 0.0746], ["Se", 0.3338, 0.8193, 0.0143], ["Se", 0.3353, 0.8219, 0.137], ["Mo", 0.8344, 0.4863, 0.0758], ["Se", 0.4999, 0.1537, 0.0138], ["Se", 0.5007, 0.1527, 0.1363], ["Mo", 0.003, 0.8205, 0.0754], ["Se", 0.6677, 0.4862, 0.0145], ["Se", 0.668, 0.4863, 0.1371], ["Mo", 0.0012, 0.319, 0.0768], ["Se", 0.668, 0.9858, 0.0141], ["Se", 0.6676, 0.9878, 0.1357], ["Ge", 0.7712, 0.5121, 0.5866], ["Si", 0.145, 0.6891, 0.7557], ["Ge", 0.8486, 0.4495, 0.4242], ["O", 0.3149, 0.3088, 0.4132], ["Ge", 0.1441, 0.2622, 0.3006], ["Si", 0.8256, 0.9108, 0.3346], ["Si", 0.4272, 0.1108, 0.6435], ["O", 0.1188, 0.9845, 0.3589], ["O", 0.0625, 0.9418, 0.5463], ["O", 0.6028, 0.8981, 0.652], ["O", 0.4011, 0.3954, 0.6079], ["O", 0.4154, 0.0097, 0.3119], ["Si", 0.5896, 0.3758, 0.3764], ["Ge", 0.5414, 0.7961, 0.8123], ["Si", 0.4447, 0.5124, 0.6482], ["O", 0.4303, 0.5359, 0.4635], ["O", 0.1232, 0.0142, 0.7081], ["O", 0.3801, 0.0222, 0.8462], ["O", 0.3544, 0.9558, 0.2141], ["Si", 0.0383, 0.7158, 0.4361], ["O", 0.0258, 0.8482, 0.4438], ["Ge", 0.589, 0.7653, 0.2695], ["O", 0.356, 0.7296, 0.6291], ["O", 0.6747, 0.7945, 0.3252], ["O", 0.894, 0.3226, 0.7422], ["O", 0.0726, 0.2318, 0.3598], ["O", 0.8576, 0.3229, 0.8481], ["O", 0.4273, 0.6466, 0.8401], ["O", 0.344, 0.2242, 0.8755], ["O", 0.4738, 0.2425, 0.7914], ["O", 0.2645, 0.7294, 0.3631], ["Ge", 0.3826, 0.5994, 0.4129], ["Ge", 0.9891, 0.0428, 0.5593], ["O", 0.0192, 0.6613, 0.3798], ["O", 0.2296, 0.7731, 0.8044], ["Ge", 0.9858, 0.9455, 0.6664], ["O", 0.0937, 0.6981, 0.567], ["O", 0.7447, 0.0883, 0.5863], ["O", 0.8277, 0.9589, 0.5324], ["O", 0.7363, 0.2948, 0.4548], ["Si", 0.2129, 0.9403, 0.7089], ["O", 0.1052, 0.5438, 0.6382], ["O", 0.5592, 0.0991, 0.6365], ["O", 0.8724, 0.3858, 0.2413], ["O", 0.3949, 0.9689, 0.4089], ["Si", 0.6992, 0.982, 0.5404], ["Ge", 0.4536, 0.3183, 0.5655], ["O", 0.0066, 0.572, 0.7798], ["O", 0.8364, 0.8998, 0.6975], ["O", 0.8403, 0.1534, 0.416], ["O", 0.8753, 0.8881, 0.8001], ["O", 0.1331, 0.8867, 0.2659], ["Si", 0.4561, 0.4999, 0.3153], ["Si", 0.0486, 0.5419, 0.5827], ["O", 0.0949, 0.3916, 0.8225], ["O", 0.3936, 0.1603, 0.5925], ["O", 0.8724, 0.9026, 0.3895], ["O", 0.3044, 0.3964, 0.2987], ["O", 0.6365, 0.0986, 0.243], ["O", 0.2193, 0.496, 0.3905], ["Ge", 0.9821, 0.2827, 0.8696], ["O", 0.0408, 0.335, 0.9285], ["O", 0.2311, 0.6418, 0.7218], ["O", 0.6283, 0.0678, 0.3637], ["Si", 0.7842, 0.1865, 0.4664], ["O", 0.2954, 0.9674, 0.6576], ["O", 0.0706, 0.5113, 0.3068], ["O", 0.4222, 0.7581, 0.4353], ["O", 0.7807, 0.1353, 0.6817], ["O", 0.0733, 0.0951, 0.441], ["O", 0.0335, 0.2897, 0.2645], ["O", 0.6715, 0.401, 0.7341], ["O", 0.5608, 0.8456, 0.558], ["O", 0.4722, 0.5951, 0.3616], ["O", 0.2973, 0.4503, 0.9073], ["O", 0.9146, 0.5883, 0.4659], ["O", 0.5825, 0.2575, 0.8812], ["Si", 0.0591, 0.3229, 0.5189], ["Si", 0.5116, 0.7808, 0.6129], ["O", 0.1912, 0.7557, 0.4535], ["O", 0.1038, 0.4639, 0.548], ["O", 0.4713, 0.8161, 0.2635], ["O", 0.5364, 0.655, 0.6198], ["Ge", 0.8239, 0.996, 0.825], ["O", 0.827, 0.0505, 0.325], ["Si", 0.3191, 0.8074, 0.4154], ["Si", 0.358, 0.9245, 0.7998], ["Si", 0.6814, 0.5237, 0.7018], ["O", 0.3266, 0.9916, 0.7524], ["Si", 0.4479, 0.187, 0.8477], ["O", 0.6269, 0.3953, 0.557], ["O", 0.6713, 0.894, 0.8553], ["Ge", 0.9623, 0.4107, 0.7954], ["O", 0.9254, 0.9018, 0.2938], ["Ge", 0.7735, 0.7979, 0.7489], ["O", 0.7453, 0.5287, 0.649], ["O", 0.0862, 0.2146, 0.5483], ["Si", 0.0906, 0.9736, 0.2991], ["O", 0.6699, 0.0458, 0.4918], ["Si", 0.4869, 0.0664, 0.3646], ["O", 0.1547, 0.1267, 0.2771], ["O", 0.7148, 0.8524, 0.2243], ["O", 0.9973, 0.8137, 0.6388], ["O", 0.6256, 0.1598, 0.7483], ["O", 0.9425, 0.1144, 0.8652], ["Si", 0.4256, 0.3933, 0.4559], ["Si", 0.6729, 0.0566, 0.6392], ["Si", 0.7894, 0.1421, 0.3593], ["O", 0.7769, 0.6524, 0.7363], ["O", 0.5638, 0.4192, 0.4309], ["Si", 0.0267, 0.9609, 0.4083], ["O", 0.5111, 0.2142, 0.3738], ["Ge", 0.0046, 0.7854, 0.5751], ["O", 0.3883, 0.3085, 0.5074], ["O", 0.5162, 0.5914, 0.2649], ["Si", 0.7697, 0.1695, 0.738], ["Si", 0.2498, 0.6061, 0.6645], ["Si", 0.5515, 0.2482, 0.7407], ["O", 0.5398, 0.4255, 0.329], ["O", 0.9863, 0.4339, 0.4075], ["O", 0.6078, 0.7588, 0.7605], ["O", 0.8456, 0.279, 0.3281], ["O", 0.5323, 0.5047, 0.6937], ["O", 0.1114, 0.7825, 0.7211], ["O", 0.3087, 0.5041, 0.6696], ["O", 0.9015, 0.2513, 0.5072], ["O", 0.1431, 0.356, 0.4687], ["Ge", 0.2953, 0.5991, 0.8849], ["Si", 0.9566, 0.3681, 0.2864], ["Ge", 0.4678, 0.9688, 0.2573], ["O", 0.4586, 0.21, 0.6913], ["O", 0.985, 0.0564, 0.624], ["O", 0.8364, 0.6707, 0.5595], ["O", 0.794, 0.0764, 0.7762], ["Ge", 0.1119, 0.5673, 0.3682], ["O", 0.4857, 0.904, 0.7919], ["O", 0.8854, 0.4544, 0.5844], ["O", 0.7515, 0.4471, 0.3739], ["Ge", 0.1453, 0.2631, 0.4185], ["H", 0.2201, 0.9198, 0.2482], ["H", 0.7016, 0.0727, 0.2525], ["H", 0.7802, 0.3119, 0.2408], ["H", 0.8001, 0.8664, 0.2372], ["H", 0.668, 0.2755, 0.8677], ["H", 0.2505, 0.1679, 0.8666], ["H", 0.1382, 0.3632, 0.9277], ["H", 0.3476, 0.415, 0.8902]]}, "structure_after_r2scan": {"lattice_angstrom": [[11.46, 0.0, 0.0], [-5.73, 9.924, 0.0], [0.0, 0.0, 27.065]], "sites_fractional": [["Mo", 0.2187, 0.6938, 0.0832], ["Se", 0.8927, 0.3669, 0.0204], ["Se", 0.8938, 0.3653, 0.1415], ["Mo", 0.3931, 0.0423, 0.0813], ["Se", 0.0592, 0.6985, 0.0201], ["Se", 0.0554, 0.6979, 0.1447], ["Mo", 0.2258, 0.1986, 0.0816], ["Se", 0.8943, 0.865, 0.0204], ["Se", 0.8964, 0.8667, 0.1425], ["Mo", 0.3917, 0.534, 0.0814], ["Se", 0.0612, 0.1988, 0.0201], ["Se", 0.0611, 0.1994, 0.1435], ["Mo", 0.5673, 0.8681, 0.083], ["Se", 0.2245, 0.5332, 0.0205], ["Se", 0.2241, 0.5291, 0.144], ["Mo", 0.5617, 0.3682, 0.0817], ["Se", 0.2259, 0.034, 0.0191], ["Se", 0.2258, 0.0354, 0.1439], ["Mo", 0.7263, 0.6985, 0.082], ["Se", 0.3936, 0.367, 0.0203], ["Se", 0.3929, 0.3671, 0.1429], ["Mo", 0.8964, 0.0339, 0.0812], ["Se", 0.5608, 0.7007, 0.0202], ["Se", 0.5584, 0.6958, 0.1426], ["Mo", 0.7252, 0.1983, 0.0812], ["Se", 0.3932, 0.8666, 0.0239], ["Se", 0.3914, 0.8727, 0.1376], ["Mo", 0.8921, 0.534, 0.0819], ["Se", 0.5608, 0.2027, 0.0193], ["Se", 0.5617, 0.2033, 0.1434], ["Mo", 0.0631, 0.8663, 0.0817], ["Se", 0.7267, 0.5339, 0.0202], ["Se", 0.7265, 0.5332, 0.1441], ["Mo", 0.0603, 0.3643, 0.0812], ["Se", 0.728, 0.0326, 0.0197], ["Se", 0.7345, 0.0366, 0.1426], ["Ge", 0.7554, 0.4979, 0.5854], ["Si", 0.1335, 0.6862, 0.7556], ["Ge", 0.8235, 0.4299, 0.421], ["O", 0.2843, 0.2768, 0.4113], ["Ge", 0.11, 0.2396, 0.2979], ["Si", 0.8043, 0.8756, 0.3371], ["Si", 0.4209, 0.128, 0.6463], ["O", 0.098, 0.9746, 0.3612], ["O", 0.0415, 0.9295, 0.5429], ["O", 0.5792, 0.9238, 0.6559], ["O", 0.4181, 0.4403, 0.5984], ["O", 0.3966, 0.9785, 0.2988], ["Si", 0.5648, 0.3435, 0.3716], ["Ge", 0.5356, 0.7994, 0.8074], ["Si", 0.4438, 0.5258, 0.6484], ["O", 0.4123, 0.5146, 0.4544], ["O", 0.1136, 0.0114, 0.7062], ["O", 0.3824, 0.0152, 0.847], ["O", 0.365, 0.8982, 0.201], ["Si", 0.0186, 0.694, 0.4341], ["O", 0.0171, 0.8317, 0.4451], ["Ge", 0.5813, 0.7263, 0.2696], ["O", 0.3401, 0.7302, 0.6335], ["O", 0.6537, 0.7582, 0.3278], ["O", 0.8937, 0.3339, 0.7424], ["O", 0.0473, 0.214, 0.3582], ["O", 0.8544, 0.3212, 0.8485], ["O", 0.424, 0.6519, 0.8372], ["O", 0.3484, 0.2136, 0.8831], ["O", 0.473, 0.2424, 0.797], ["O", 0.2334, 0.7065, 0.3547], ["Ge", 0.3584, 0.5742, 0.4047], ["Ge", 0.9748, 0.0358, 0.5569], ["O", 0.9938, 0.642, 0.3774], ["O", 0.2259, 0.7712, 0.8029], ["Ge", 0.979, 0.9447, 0.6637], ["O", 0.0762, 0.6885, 0.5644], ["O", 0.7345, 0.0919, 0.5856], ["O", 0.8086, 0.9505, 0.5343], ["O", 0.7107, 0.2759, 0.4515], ["Si", 0.2075, 0.9425, 0.7088], ["O", 0.0934, 0.5334, 0.6343], ["O", 0.5592, 0.1342, 0.631], ["O", 0.8246, 0.3573, 0.2438], ["O", 0.3642, 0.942, 0.3982], ["Si", 0.6826, 0.9773, 0.5426], ["Ge", 0.4419, 0.3263, 0.5643], ["O", 0.9954, 0.5783, 0.7833], ["O", 0.8279, 0.9056, 0.6925], ["O", 0.8011, 0.1212, 0.4142], ["O", 0.8674, 0.8895, 0.7952], ["O", 0.1275, 0.8759, 0.2719], ["Si", 0.4249, 0.4614, 0.3088], ["Si", 0.0341, 0.5324, 0.5795], ["O", 0.0941, 0.4017, 0.8229], ["O", 0.3692, 0.1811, 0.6006], ["O", 0.8491, 0.8673, 0.3922], ["O", 0.2734, 0.3676, 0.289], ["O", 0.6311, 0.0616, 0.2428], ["O", 0.1936, 0.4763, 0.384], ["Ge", 0.9835, 0.286, 0.8693], ["O", 0.0388, 0.3329, 0.9289], ["O", 0.2032, 0.6205, 0.722], ["O", 0.595, 0.0141, 0.3538], ["Si", 0.7585, 0.1685, 0.4645], ["O", 0.2986, 0.9771, 0.6592], ["O", 0.0302, 0.4829, 0.3041], ["O", 0.4032, 0.7371, 0.4241], ["O", 0.7765, 0.1588, 0.6782], ["O", 0.0393, 0.0737, 0.4421], ["O", 0.9945, 0.2621, 0.2627], ["O", 0.6649, 0.4095, 0.7393], ["O", 0.5457, 0.8465, 0.5637], ["O", 0.4401, 0.5622, 0.3524], ["O", 0.2943, 0.4556, 0.9064], ["O", 0.8933, 0.5675, 0.4637], ["O", 0.5864, 0.2456, 0.8846], ["Si", 0.0402, 0.3132, 0.5146], ["Si", 0.4992, 0.7947, 0.6203], ["O", 0.1724, 0.728, 0.448], ["O", 0.0864, 0.4548, 0.5431], ["O", 0.457, 0.7708, 0.2629], ["O", 0.5405, 0.683, 0.6336], ["Ge", 0.821, 0.0017, 0.82], ["O", 0.8107, 0.0172, 0.3264], ["Si", 0.2939, 0.7811, 0.407], ["Si", 0.3527, 0.9237, 0.7982], ["Si", 0.6731, 0.5203, 0.7005], ["O", 0.314, 0.9955, 0.7547], ["Si", 0.4501, 0.1796, 0.8523], ["O", 0.6119, 0.3825, 0.5545], ["O", 0.6657, 0.9032, 0.8492], ["Ge", 0.9578, 0.417, 0.7968], ["O", 0.9026, 0.8641, 0.2957], ["Ge", 0.7659, 0.8014, 0.7436], ["O", 0.7293, 0.503, 0.6486], ["O", 0.0698, 0.2065, 0.5437], ["Si", 0.0664, 0.9535, 0.3019], ["O", 0.6471, 0.0331, 0.4932], ["Si", 0.4641, 0.0321, 0.3546], ["O", 0.1149, 0.099, 0.2762], ["O", 0.713, 0.8297, 0.2289], ["O", 0.9883, 0.8102, 0.6369], ["O", 0.6253, 0.1679, 0.7501], ["O", 0.9407, 0.1171, 0.861], ["Si", 0.4001, 0.3675, 0.4518], ["Si", 0.6629, 0.0787, 0.6376], ["Si", 0.7581, 0.1033, 0.3567], ["O", 0.7747, 0.66, 0.7285], ["O", 0.531, 0.3758, 0.4265], ["Si", 0.0047, 0.9396, 0.4111], ["O", 0.5046, 0.1841, 0.3636], ["Ge", 0.9869, 0.7756, 0.5734], ["O", 0.3695, 0.2993, 0.5065], ["O", 0.5049, 0.5543, 0.2602], ["Si", 0.7693, 0.1816, 0.736], ["Si", 0.2327, 0.5967, 0.6644], ["Si", 0.5487, 0.2547, 0.7454], ["O", 0.5006, 0.3816, 0.3255], ["O", 0.9583, 0.4107, 0.4034], ["O", 0.5997, 0.7576, 0.7561], ["O", 0.8086, 0.2413, 0.3272], ["O", 0.5225, 0.4971, 0.692], ["O", 0.1092, 0.7832, 0.7195], ["O", 0.2996, 0.5012, 0.6683], ["O", 0.8825, 0.2394, 0.5024], ["O", 0.123, 0.3441, 0.4639], ["Ge", 0.288, 0.5994, 0.8804], ["Si", 0.9155, 0.3377, 0.2856], ["Ge", 0.4696, 0.9259, 0.2541], ["O", 0.4524, 0.2161, 0.6969], ["O", 0.9876, 0.0597, 0.6211], ["O", 0.8172, 0.6591, 0.5605], ["O", 0.7971, 0.0829, 0.77], ["Ge", 0.0828, 0.5438, 0.3641], ["O", 0.4781, 0.9034, 0.7842], ["O", 0.871, 0.4425, 0.5814], ["O", 0.7273, 0.4298, 0.3704], ["Ge", 0.1175, 0.2391, 0.4169], ["H", 0.2226, 0.9081, 0.2769], ["H", 0.6991, 0.0347, 0.2425], ["H", 0.7347, 0.2804, 0.2423], ["H", 0.7979, 0.8477, 0.2448], ["H", 0.6725, 0.2677, 0.8702], ["H", 0.254, 0.156, 0.8767], ["H", 0.1376, 0.3666, 0.928], ["H", 0.3524, 0.4256, 0.8921]]}, "definitions": "The barrier for holes is the channel's valence edge less the insulator's, and that for electrons is the insulator's conduction edge less the channel's. By our own rule, the glass's valence edge passes over one filled level for every 20 anions, which in oxides usually puts it 0.2 to 0.7 eV under the highest, and with nitrogen can put it further. Its conduction edge passes over up to as many empty levels that are spread over fewer than ten atoms.", "run_times": ["r²SCAN and HSE06 on the channel in our DFT code, 2 runs (3 to 12 atoms): 10 to 58 s each on 16 vCPUs (AMD EPYC).", "melt, quench and vibrations of the glass with PET-MAD, 6 runs (114 atoms): 1,279 to 2,424 s each on 4 vCPUs (AMD EPYC, Intel Xeon).", "r²SCAN relaxation of the glass in our DFT code, 6 runs (114 atoms): 92 to 279 s each on 16 vCPUs (AMD EPYC, Intel Xeon).", "levels of the glass in our DFT code, once with HSE06 and twice with dielectric-dependent PBE0, 6 runs (114 atoms): 265 to 495 s each on 16 vCPUs (AMD EPYC, Intel Xeon).", "melt and quench of the film with PET-MAD, 16 runs (147 atoms): 1,094 to 2,030 s each on 4 vCPUs (AMD EPYC, Intel Xeon).", "relaxation of the sheet on the film with PET-MAD and D3, 16 runs (183 atoms): 310 to 762 s each on 4 vCPUs (AMD EPYC, Intel Xeon).", "r²SCAN+rVV10 relaxation of the stack in our DFT code, 16 runs (183 atoms): 74 to 275 s each on 16 vCPUs (AMD EPYC)."]}